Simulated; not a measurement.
{"formula": "Cs3CaMg2Br9", "space_group": "P-3m1", "property": "effective masses", "method": {"name": "r²SCAN+rVV10 without spin–orbit coupling or phonons, as the bare bands' conductivity masses, averaged over each edge's carriers at 300 K", "program": "The DFT code and BoltzTraP2 26.3.1", "known_error": "In our tests against HSE06 with spin–orbit coupling, r²SCAN's mean masses were 8% off for the electrons of 12 semiconductors and 13% off for the holes of nine, which were mostly too light."}, "notes": ["A carrier's mass is the harmonic mean over directions.", "The distance to the next band is the least at one k-point, among the states within 0.1 eV of the edge.", "Spin–orbit coupling splits a degenerate valence top, and can make the holes' density-of-states mass lighter.", "The remaining notes are on the crystal's structure and ground state.", "The gap of a halide in r²SCAN+rVV10 is typically 25 to 35% too narrow, by our tests."], "structure": {"cell": {"a": 7.694, "c": 9.437}, "sites": [["Cs", "1a", 0, 0, 0], ["Cs", "2d", "1/3", "2/3", 0.3318], ["Ca", "1b", 0, 0, 0.5], ["Mg", "2d", "1/3", "2/3", 0.8401], ["Br", "3e", 0.5, 0, 0], ["Br", "6i", 0.1723, 0.8277, 0.6752]], "relaxed_in": "r²SCAN+rVV10", "starting_structure": "a calculated one from the Alexandria database"}, "values": {"electron_mass_mₑ": 0.35, "electron_masses_by_direction_mₑ": {"in the ab plane": 0.33, "along c": 0.39}, "electron_density_of_states_mass_mₑ": 0.34, "effective_density_of_conduction_states_at_300_K_per_cm3": 5.1e+18, "conduction_bottom_at": "Γ", "distance_to_the_next_conduction_band_eV": 1.13, "hole_mass_mₑ": 1.6, "hole_masses_by_direction_mₑ": {"in the ab plane": 1.6, "along c": 1.7}, "hole_density_of_states_mass_mₑ": 6.2, "effective_density_of_valence_states_at_300_K_per_cm3": 3.9e+20, "valence_top_at": "A", "distance_to_the_next_valence_band_eV": 0.0}, "ground_state": {"method": "r²SCAN+rVV10", "program": "dft", "energy_above_hull_meV_per_atom": 16, "magnetic_order": "none"}, "notes_on_the_results": {"notes": ["Three bands meet at the valence top, to within 5 meV."]}, "run_times": {"this_property": ["r²SCAN+rVV10 single point with band energies, 6 runs (15 atoms, 18 k-points): from 8 s (bands at 24 k-points) to 41 s (bands at 320 k-points) on 16 vCPUs, summing to 2.4 min.", "BoltzTraP2, band interpolation and Boltzmann transport (15 atoms, 10 bands, 497 irreducible k-points): 9 s on 4 vCPUs (AMD EPYC).", "Together these used 38 vCPU-minutes."]}}